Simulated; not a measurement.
{"formula": "Zn2Si2As3P", "space_group": "C2", "property": "orbital make-up of the electronic states", "method": {"name": "r²SCAN, with Löwdin's projections of the states", "program": "our DFT code", "known_error": "In our tests on 61 crystals, our DFT code and VASP agreed within 0.05 eV on a centre and 1 point on a share nine times in ten, but another choice of orbitals often changes a share by 10 to 60% of itself, and typically moves a centre by 0.1 eV, or by 0.3 for an early metal's d and 0.7 for a metal's p."}, "notes": ["Our DFT code projects the states on free atoms' orbitals, made orthogonal by Löwdin's method, and our own script averages over energy, so counts and shares are approximate.", "A shell's centre is the mean energy of the middle 80% of its filled states, over all its element's atoms, and its marks are the means around their 10% and 90% points. Its count includes its share of the bonds, so a formally empty shell has one too.", "In our tests against measurement (in arXiv:1505.05245 and arXiv:2007.11150), r²SCAN put the d states of Zn and Cd 1.6 to 3.2 eV too high.", "Energies are from the valence-band top, and states are counted down to −17 eV. A shell may have gaps between its marks, so its centre is a mean and needn't be a level. Weight in a distant band can pull a mark far out, and the centre too.", "The shares of the highest filled and the lowest empty state are means over any states that are degenerate with them. Those within 0.3 eV can differ, since a flatter band nearby can outweigh that state.", "The rest of the states lies in shells that aren't named, such as most elements' outer s, or in no orbital, as between the atoms. Most metals' empty p shells aren't projected on, so their neighbours' counts and shares take in part of that weight.", "The remaining notes are on the crystal's structure and ground state.", "The gap in r²SCAN is typically 20 to 30% too narrow, by our tests."], "structure": {"cell": {"a": 12.109, "b": 5.558, "c": 5.537, "beta": 116.83}, "sites": [["Zn", "4c", 0.1212, 0, 0.8622], ["Si", "4c", 0.1232, 0.514, 0.3786], ["As", "2a", 0, 0.2727, 0], ["As", "4c", 0.2499, 0.7599, 0.2612], ["P", "2b", 0, 0.7401, 0.5]], "relaxed_in": "r²SCAN", "starting_structure": "a calculated one from the Materials Project"}, "values": {"filled_shells": {"Zn 3d": {"electrons_per_atom": 10.0, "centre_eV": -6.94, "lower_mark_eV": -7.2, "upper_mark_eV": -6.5}, "Si 3p": {"electrons_per_atom": 2.4, "centre_eV": null, "lower_mark_eV": null, "upper_mark_eV": -2.0}, "As 4s": {"electrons_per_atom": 1.6, "centre_eV": -11.02, "lower_mark_eV": -12.9, "upper_mark_eV": -4.8}, "As 4p": {"electrons_per_atom": 4.0, "centre_eV": -3.05, "lower_mark_eV": -6.8, "upper_mark_eV": -0.8}, "P 3p": {"electrons_per_atom": 4.1, "centre_eV": -3.46, "lower_mark_eV": -7.2, "upper_mark_eV": -1.0}}, "shares_within_0.3_eV_of_the_valence_band_top_percent": {"As 4p": 66, "P 3p": 19, "Si 3p": 4, "Zn 3d": 3, "As 4s": 1, "the rest": 7}, "shares_within_0.3_eV_of_the_conduction_band_bottom_percent": {"Si 3p": 40, "As 4p": 15, "As 4s": 8, "P 3p": 4, "the rest": 32}, "shares_of_the_highest_filled_state_percent": {"As 4p": 65, "P 3p": 23, "Si 3p": 3, "Zn 3d": 3, "the rest": 5}, "shares_of_the_lowest_empty_state_percent": {"Si 3p": 48, "As 4s": 9, "As 4p": 8, "P 3p": 2, "the rest": 33}}, "ground_state": {"method": "r²SCAN", "program": "our DFT code", "energy_above_hull_meV_per_atom": 4, "magnetic_order": "none"}, "notes_on_the_results": {"notes": ["Part of Si 3p lies far down, among the s bands, which pull its lower mark down to −11.5 eV, and can pull its centre too, which comes out at −5.28 eV, so neither is given as a value."]}, "run_times": {"this_property": ["Our DFT code, r²SCAN single point with density of states (8 atoms, 5×5×5 k-mesh, 11×11×11 k-mesh for the density of states): 22 s on 16 vCPUs (AMD EPYC)."]}}